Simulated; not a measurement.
{"formula": "ZnAl6", "space_group": "Cmcm", "property": "relaxed structure and formation energy", "method": {"name": "r²SCAN", "program": "dft", "known_error": "On alloys and other crystals with few anions or none in our tests, it missed measured formation enthalpies by 0.05 eV per atom and volumes by 1.5% on average. Its competing phases and elements may have used any of our builds. Put on one zero, their energies agreed within 0.13 meV per atom in nine of ten, but about one magnetic run in fifty ended in another state."}, "notes": ["A learned potential took the relaxation's first steps, and DFT finished it. No distortion of lower symmetry was looked for, except any that an order of spins or orbitals brings, so the crystal may be unstable against one.", "The hull is built from a list of measured and predicted phases of these elements, in the same method. Most of those were relaxed by a learned potential and then loosely by DFT, which in a few left the potential's cell as it was.", "The states at the Fermi level are averaged over about 0.1 eV.", "A label such as Al1 counts that element's sites, in the structure's order.", "The formation energy is relative to hcp Zn and fcc Al.", "Our list of phases has no other structure of this formula, so none was compared."], "structure": {"cell": {"a": 7.808, "b": 6.14, "c": 9.602}, "sites": [["Zn", "4c", 0, 0.0009, 0.25], ["Al", "8e", 0.1889, 0, 0], ["Al", "8f", 0, 0.356, 0.6056], ["Al", "8g", 0.1934, 0.3268, 0.25]], "relaxed_in": "r²SCAN", "before_relaxation": {"source": "a calculated one from the Open Quantum Materials Database", "space_group": "Cmcm", "cell": {"a": 7.992, "b": 6.217, "c": 9.553}, "sites": [["Zn", "4c", 0, 0.004, 0.25], ["Al", "8e", 0.1905, 0, 0], ["Al", "8f", 0, 0.3515, 0.6031], ["Al", "8g", 0.1896, 0.3334, 0.25]]}}, "values": {"formation_energy_eV_per_atom": 0.107, "energy_above_hull_meV_per_atom": 107, "cohesive_energy_eV_per_atom": 3.18, "band_gap_eV": 0.0, "states_at_fermi_level_per_eV_per_atom": 0.35, "unenhanced_sommerfeld_coefficient_mJ_per_K2_per_mol_of_atoms": 0.82, "density_g_per_cm3": 3.28, "volume_Å3_per_atom": 16.44, "magnetic_order": "none", "dimensions_of_bonding": 3, "is_polar": false, "nearest_neighbours_Å": {"Zn–Al": 2.51, "Al–Al": 2.69}, "neighbours": {"Zn": "10 Al at 2.51 to 2.82 Å", "Al1": "11 Al at 2.78 to 3.21 Å and 2 Zn at 2.82 Å", "Al2": "1 Zn at 2.59 Å and 10 Al at 2.69 to 2.98 Å", "Al3": "2 Zn at 2.51 and 2.62 Å and 11 Al at 2.78 to 3.19 Å"}, "lowest_mixture_of_other_formulas": [{"formula": "Al", "share_of_atoms": 0.857}, {"formula": "Zn", "share_of_atoms": 0.143}], "energy_above_that_mixture_meV_per_atom": 107}, "notes_on_the_results": {"notes": ["No moments survive from a start with parallel spins."]}, "run_times": {"relaxation_and_ground_state": ["The learned potential PET-MAD, first guess at the structure, which DFT may not use (14 atoms): 23 s on 4 vCPUs (Intel Xeon).", "r²SCAN single point, 3 runs (14 atoms): from 8 s (144 k-points, light settings) to 13 s (48 k-points, spin-polarised) on 4 vCPUs (AMD EPYC), summing to 32 s.", "r²SCAN single point (14 atoms, 400 k-points): 7 s on 16 vCPUs (AMD EPYC).", "r²SCAN relaxation, 2 runs (14 atoms): 12 s (180 k-points, 10 steps) and 13 s (400 k-points, 5 steps) on 16 vCPUs (AMD EPYC).", "r²SCAN single point with band energies (14 atoms, 196 k-points, bands at 187 k-points): 7 s on 16 vCPUs (AMD EPYC).", "Together these used 14 vCPU-minutes."]}}